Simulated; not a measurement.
{"subject": "A step of wet etching: the Si–N bond of Si(NH₂)F₂–NHSiH₃, attacked in water by water, helped by H₃PO₄, with 3 further water molecules", "context": "The cluster is a free molecule that stands for one site of silicon nitride, with no lattice to hold it. The etchant is met in hot phosphoric acid. Clusters and etchants are crossed systematically, so this needn't be a workable etch, and one step's rate isn't a film's etch rate.", "cluster_smiles": "N[Si:1](F)(F)[NH:2][SiH3]", "etchant_smiles": "[OH2:3].OP(O)(O)=O", "numbered_atoms": "1 is the centre, 2 leaves it, and 3 or an atom like it attacks. Protons on N, O, S and halogens are free to move, so the names are of the starting forms.", "total_charge": 0, "method": {"search": "A learned potential (OrbMol-v2), with a correction for the solvent that we fitted to DFT, searched at random for the complexes, intermediates and saddles, with protons passing directly or by way of the other molecules. It kept only paths on which the named etchant breaks the named bond, though a water may bind the centre too, and which leave the cluster's other bonds whole. So an attack by another of the molecules, on another bond or on a capping group may be faster. Most of that search ran on a quicker network that we taught to copy the potential, which then refined the lowest. All structures are closed shells, so no path by way of radicals, or of the solid's own electrons and holes, was searched.", "structures_and_vibrations": "B3LYP-D4 in PySCF, in a C-PCM continuum of water with SMD's radii (but at least 2 Å for metals), then converged the lowest candidates, followed each saddle downhill to both its ends by relaxations in short steps, and gave the vibrations, by differences of its forces. Its basis is def2-SVP on H to F, and def2-TZVP on heavier atoms without the main groups' f functions, with diffuse functions on N, chalcogens and halogens. Every structure, vibration and energy here is from DFT or beyond. ", "energies": "Final energies are single points by PySCF, in the def2-TZVPD basis with density fitting, in SMD's continuum of water at 25 °C, with SMD18's radii for Br and I and at least 2 Å for each metal. Elements past Kr have def2's scalar-relativistic core potentials, and there is no other relativity, no spin–orbit coupling and no counterpoise correction. The second continuum is C-PCM, with 1.2 times the van der Waals radii (1.32 Å for H, and at least 2.4 Å for metals) and no surface tensions. The values in a vacuum are on the same structures. There most ions with two or more negative charges don't bind their last electrons, which only the basis holds in. CCSD(T) is a composite estimate of its basis limit in a vacuum, with ωB97M-V's solvation energy added: Hartree–Fock in quadruple zeta, MP2's correlation extrapolated from triple and quadruple zeta (both by PySCF), and Psi4's DLPNO-CCSD(T) less its local MP2 in triple zeta, with its normal cut-offs, but for a tight one on pairs and looser ones on triples. The bases are jun-cc-pV(n+d)Z for H, B to F and Al to Cl, cc-pwCVnZ for the d block, and aug-cc-pwCVnZ less its highest diffuse shell for the heavier p block, with core potentials from Cu on. The d block's outer cores and the heavier p block's d shells are correlated, and other cores are frozen. On 14 small reactions of ours, the local approximation was 0.014 eV (0.6% of their mean size) from canonical CCSD(T) on average, and at most 0.04 eV (3%), and bound every complex a little too weakly.", "charges_and_bond_orders": "Charges, Wiberg's bond orders (both in intrinsic atomic orbitals) and frontier levels are ωB97M-V's in SMD. Atoms are numbered by their lines in that point's own structure, and angles are in degrees.", "free_energies": "A free energy adds to each method's energy the zero-point and thermal terms of a rigid rotor and harmonic oscillator, with Grimme's free-rotor entropy for soft modes, at 1 mol/L. Each state is the lowest arrangement that was found for it, with no symmetry number or entropy of conformers, so values are for one bond. Changes of conformer and of hydrogen bonds, the moves of protons away from an intermediate's centre or within the reactants' and products' complexes, and a metal's uptake of water are all taken to be fast.", "barriers_and_rates": "The barrier is the largest rise in free energy along the path, from the separate reactants, their complex, or any intermediate that is reached before that rise's top. B3LYP-D4, with estimated thermal terms, judges which minima off the path are so reached. But where such a minimum seemed deep enough to raise the barrier, and its way in lay within about 30 kJ/mol of that top, ωB97M-V at 25 °C settles it for all methods. Every method's barrier is along the path that is lowest by ωB97M-V, which needn't be its own lowest. Rates are Eyring's, with no tunnelling or recrossing. The continuum is that of pure water at 25 °C at every temperature, which is a rough stand-in for a hot or concentrated bath, and its own entropy is counted in the energy. Bringing molecules together costs a gas's entropy here, so a barrier from the separate reactants probably grows too fast with temperature, by roughly 15 kJ/mol in 100 K, and these rates give no reliable activation energy."}, "known_errors": "These calculations missed their check against measurements, in every method. On 31 measured rates of molecules in water, ωB97M-V's barriers are 13 kJ/mol (17%) off on average, which is over a hundredfold in rate. It orders 49 of 53 clearly different pairs of molecules' rates rightly, but its differences are about as far off as the measured ones are large. Against 19 etch rates of Si, Ge and their compounds, each taken as one site's barrier, it's 27 kJ/mol (30%) off, and orders only 16 of 21 clear pairs rightly, so it doesn't predict selectivities. Its 22 activation energies are 30 kJ/mol (51%) too low on average. No molecule tested an oxidation, fluoride's attack on Si, or any bond of Si or Ge but Si–O, and nothing tested HfO₂, ZrO₂, a low-k film or any III–V compound but AlN. For Si–N bonds, ωB97M-V's barriers are 38 kJ/mol (40%) too low on average against six etch rates of silicon nitride, and they wrongly make it faster than silica in dilute HF. Water's own path also runs in such a bath, so a barrier above water's doesn't mean that this etchant slows the step. In our own tests, three new searches in place of the one, with an earlier and less thorough way of following them up, moved 102 barriers by 4 kJ/mol (6%) on average, 13 of them by over 10, and by at most 26. Converging and vibrating the structures again in a triple-zeta basis on every atom moved 21 smaller cases' barriers by 1.2 kJ/mol (1.4%) on average, and by at most 4. The forces leave out the grid's response. Adding it, on a finer grid, moved 34 structures' free energies by 0.3 kJ/mol on average (0.4% of a typical barrier), and by at most 3.", "separate_reactants": {"about": "The zero of every level is the cluster alone at 1 mol/L, and the etchant together with its waters at 1 mol/L, each in the continuum.", "cluster": {"centre": "Si2", "centre's_charge": 1.97, "centre's_neighbours": [{"atoms": "Si2–N5", "group": "NH(Si), which leaves", "length_ang": 1.686, "bond_order": 0.83, "charge": -1.21, "hydrogen_bonds_accepted": 0}, {"atoms": "Si2–N1", "group": "NH₂", "length_ang": 1.676, "bond_order": 0.87, "charge": -1.06, "hydrogen_bonds_accepted": 0, "angle_from_the_leaving_atom": 112}, {"atoms": "Si2–F3", "group": "F", "length_ang": 1.616, "bond_order": 0.62, "charge": -0.59, "hydrogen_bonds_accepted": 0, "angle_from_the_leaving_atom": 107}, {"atoms": "Si2–F4", "group": "F", "length_ang": 1.615, "bond_order": 0.62, "charge": -0.59, "hydrogen_bonds_accepted": 0, "angle_from_the_leaving_atom": 114}], "highest_filled_eV": -10.246, "lowest_empty_eV": 0.798}, "etchant_with_its_waters": {"molecules": "H₃PO₄ + 4 H₂O", "highest_filled_eV": -11.133}}, "mechanism": "associative: the centre takes a new group, and the bond breaks afterwards", "lowest_path_found": [{"point": "the reactants' complex", "molecules": "Si₂H₆N₂F₂ + H₂PO₄⁻ + H₃O⁺ + 3 H₂O", "free_energy_at_25_C_kJ_per_mol": {"PBE0-D3(BJ)": 22.0, "r²SCAN-D4": 22.2, "LC-ωPBE-D3(BJ)": 32.1, "ωB97M-V in C-PCM": 45.1}, "energy_without_thermal_terms_by_ωB97M-V_kJ_per_mol": -29.0, "centre": "Si2", "centre's_charge": 1.97, "centre's_neighbours": [{"atoms": "Si2–N5", "group": "NH(Si), which leaves", "length_ang": 1.676, "bond_order": 0.85, "charge": -1.22, "hydrogen_bonds_accepted": 0}, {"atoms": "Si2–N1", "group": "NH₂", "length_ang": 1.705, "bond_order": 0.8, "charge": -1.02, "hydrogen_bonds_accepted": 1, "angle_from_the_leaving_atom": 114}, {"atoms": "Si2–F3", "group": "F", "length_ang": 1.612, "bond_order": 0.63, "charge": -0.58, "hydrogen_bonds_accepted": 0, "angle_from_the_leaving_atom": 108}, {"atoms": "Si2–F4", "group": "F", "length_ang": 1.612, "bond_order": 0.62, "charge": -0.58, "hydrogen_bonds_accepted": 0, "angle_from_the_leaving_atom": 114}], "imaginary_modes_counted_as_real_per_cm": ["49i", "4i"]}, {"point": "saddle 1", "what": "Between the two ends of its descents, Si2–O8 forms.", "unstable_mode_per_cm": "64i", "that_mode_mostly_changes": ["Si2–O8"], "free_energy_at_25_C_kJ_per_mol": {"ωB97M-V": 43.1, "PBE0-D3(BJ)": 43.0, "r²SCAN-D4": 40.2, "LC-ωPBE-D3(BJ)": 43.5, "ωB97M-V in C-PCM": 50.9}, "energy_without_thermal_terms_by_ωB97M-V_kJ_per_mol": -21.8, "centre": "Si2", "centre's_charge": 2.0, "centre's_neighbours": [{"atoms": "Si2–N5", "group": "NH(Si), which leaves", "length_ang": 1.661, "bond_order": 0.89, "charge": -1.2, "hydrogen_bonds_accepted": 0}, {"atoms": "Si2–N1", "group": "NH₃", "length_ang": 1.793, "bond_order": 0.59, "charge": -0.82, "hydrogen_bonds_accepted": 0, "angle_from_the_leaving_atom": 119}, {"atoms": "Si2–F3", "group": "F", "length_ang": 1.604, "bond_order": 0.63, "charge": -0.58, "hydrogen_bonds_accepted": 0, "angle_from_the_leaving_atom": 108}, {"atoms": "Si2–F4", "group": "F", "length_ang": 1.591, "bond_order": 0.67, "charge": -0.56, "hydrogen_bonds_accepted": 0, "angle_from_the_leaving_atom": 117}, {"atoms": "Si2–O8", "group": "O(P)", "length_ang": 2.752, "bond_order": 0.08, "charge": -1.09, "hydrogen_bonds_accepted": 0, "angle_from_the_leaving_atom": 81}]}, {"point": "intermediate 1", "what": "an adduct", "molecules": "Si₂H₉PN₂O₄F₂ + 4 H₂O", "free_energy_at_25_C_kJ_per_mol": {"ωB97M-V": -16.9, "PBE0-D3(BJ)": -17.8, "r²SCAN-D4": -21.0, "LC-ωPBE-D3(BJ)": -21.4, "ωB97M-V in C-PCM": -14.8}, "energy_without_thermal_terms_by_ωB97M-V_kJ_per_mol": -90.0, "centre": "Si2", "centre's_charge": 1.91, "centre's_neighbours": [{"atoms": "Si2–N5", "group": "NH(Si), which leaves", "length_ang": 1.724, "bond_order": 0.79, "charge": -1.17, "hydrogen_bonds_accepted": 1}, {"atoms": "Si2–N1", "group": "NH₃", "length_ang": 1.855, "bond_order": 0.54, "charge": -0.79, "hydrogen_bonds_accepted": 0, "angle_from_the_leaving_atom": 124}, {"atoms": "Si2–F3", "group": "F", "length_ang": 1.704, "bond_order": 0.49, "charge": -0.64, "hydrogen_bonds_accepted": 0, "angle_from_the_leaving_atom": 91}, {"atoms": "Si2–F4", "group": "F", "length_ang": 1.689, "bond_order": 0.51, "charge": -0.65, "hydrogen_bonds_accepted": 0, "angle_from_the_leaving_atom": 93}, {"atoms": "Si2–O8", "group": "O(P)", "length_ang": 1.688, "bond_order": 0.63, "charge": -0.96, "hydrogen_bonds_accepted": 0, "angle_from_the_leaving_atom": 122}]}, {"point": "saddle 2", "what": "Between the two ends of its descents, Si2–O13 forms.", "unstable_mode_per_cm": "87i", "that_mode_mostly_changes": ["Si2–O13"], "free_energy_at_25_C_kJ_per_mol": {"ωB97M-V": 4.7, "PBE0-D3(BJ)": 8.3, "r²SCAN-D4": 0.7, "LC-ωPBE-D3(BJ)": 3.0, "ωB97M-V in C-PCM": 8.8}, "energy_without_thermal_terms_by_ωB97M-V_kJ_per_mol": -72.8, "centre": "Si2", "centre's_charge": 1.91, "centre's_neighbours": [{"atoms": "Si2–N5", "group": "NH(Si), which leaves", "length_ang": 1.736, "bond_order": 0.72, "charge": -1.18, "hydrogen_bonds_accepted": 1}, {"atoms": "Si2–N1", "group": "NH₃", "length_ang": 1.906, "bond_order": 0.5, "charge": -0.76, "hydrogen_bonds_accepted": 0, "angle_from_the_leaving_atom": 105}, {"atoms": "Si2–F3", "group": "F", "length_ang": 1.675, "bond_order": 0.53, "charge": -0.62, "hydrogen_bonds_accepted": 0, "angle_from_the_leaving_atom": 98}, {"atoms": "Si2–F4", "group": "F", "length_ang": 1.669, "bond_order": 0.54, "charge": -0.62, "hydrogen_bonds_accepted": 0, "angle_from_the_leaving_atom": 99}, {"atoms": "Si2–O8", "group": "O(P)", "length_ang": 1.704, "bond_order": 0.61, "charge": -0.96, "hydrogen_bonds_accepted": 0, "angle_from_the_leaving_atom": 109}, {"atoms": "Si2–O13", "group": "OH₂", "length_ang": 2.858, "bond_order": 0.07, "charge": -0.8, "hydrogen_bonds_accepted": 0, "angle_from_the_leaving_atom": 174}]}, {"point": "intermediate 2", "what": "an adduct", "molecules": "Si₂H₁₁PN₂O₅F₂ + 3 H₂O", "free_energy_at_25_C_kJ_per_mol": {"ωB97M-V": -16.1, "PBE0-D3(BJ)": -10.5, "r²SCAN-D4": -21.1, "LC-ωPBE-D3(BJ)": -18.9, "ωB97M-V in C-PCM": -11.9}, "energy_without_thermal_terms_by_ωB97M-V_kJ_per_mol": -101.5, "centre": "Si2", "centre's_charge": 1.86, "centre's_neighbours": [{"atoms": "Si2–N5", "group": "NH(Si), which leaves", "length_ang": 1.796, "bond_order": 0.64, "charge": -1.16, "hydrogen_bonds_accepted": 1}, {"atoms": "Si2–N1", "group": "NH₃", "length_ang": 1.96, "bond_order": 0.44, "charge": -0.76, "hydrogen_bonds_accepted": 0, "angle_from_the_leaving_atom": 93}, {"atoms": "Si2–F3", "group": "F", "length_ang": 1.689, "bond_order": 0.5, "charge": -0.63, "hydrogen_bonds_accepted": 0, "angle_from_the_leaving_atom": 94}, {"atoms": "Si2–F4", "group": "F", "length_ang": 1.681, "bond_order": 0.52, "charge": -0.64, "hydrogen_bonds_accepted": 0, "angle_from_the_leaving_atom": 94}, {"atoms": "Si2–O8", "group": "O(P)", "length_ang": 1.762, "bond_order": 0.53, "charge": -0.97, "hydrogen_bonds_accepted": 0, "angle_from_the_leaving_atom": 95}, {"atoms": "Si2–O13", "group": "OH₂", "length_ang": 1.923, "bond_order": 0.4, "charge": -0.7, "hydrogen_bonds_accepted": 0, "angle_from_the_leaving_atom": 177}]}, {"point": "saddle 3", "what": "Between the two ends of its descents, H18 moves from O15 to N5 and H24 moves from O10 to O15.", "unstable_mode_per_cm": "488i", "that_mode_mostly_changes": ["O10–H24", "N5–H18", "O15–H24", "O15–H18"], "free_energy_at_25_C_kJ_per_mol": {"ωB97M-V": 1.7, "PBE0-D3(BJ)": -3.2, "r²SCAN-D4": -15.1, "LC-ωPBE-D3(BJ)": -9.5, "ωB97M-V in C-PCM": 16.0}, "energy_without_thermal_terms_by_ωB97M-V_kJ_per_mol": -75.9, "centre": "Si2", "centre's_charge": 1.86, "centre's_neighbours": [{"atoms": "Si2–N5", "group": "NH(Si), which leaves", "length_ang": 1.83, "bond_order": 0.6, "charge": -1.11, "hydrogen_bonds_accepted": 1}, {"atoms": "Si2–N1", "group": "NH₃", "length_ang": 1.943, "bond_order": 0.45, "charge": -0.76, "hydrogen_bonds_accepted": 0, "angle_from_the_leaving_atom": 92}, {"atoms": "Si2–F3", "group": "F", "length_ang": 1.693, "bond_order": 0.51, "charge": -0.63, "hydrogen_bonds_accepted": 0, "angle_from_the_leaving_atom": 95}, {"atoms": "Si2–F4", "group": "F", "length_ang": 1.7, "bond_order": 0.51, "charge": -0.6, "hydrogen_bonds_accepted": 1, "angle_from_the_leaving_atom": 94}, {"atoms": "Si2–O8", "group": "O(P)", "length_ang": 1.721, "bond_order": 0.56, "charge": -1.0, "hydrogen_bonds_accepted": 0, "angle_from_the_leaving_atom": 96}, {"atoms": "Si2–O13", "group": "OH₂", "length_ang": 1.911, "bond_order": 0.4, "charge": -0.69, "hydrogen_bonds_accepted": 0, "angle_from_the_leaving_atom": 178}], "other_changing_bonds": [{"atoms": "N5–H18", "length_ang": 1.5, "bond_order": 0.27}, {"atoms": "O10–H24", "length_ang": 1.314, "bond_order": 0.33}, {"atoms": "O15–H18", "length_ang": 1.09, "bond_order": 0.57}, {"atoms": "O15–H24", "length_ang": 1.124, "bond_order": 0.51}]}, {"point": "intermediate 3", "what": "an adduct", "molecules": "Si₂H₁₁PN₂O₅F₂ + 3 H₂O", "free_energy_at_25_C_kJ_per_mol": {"ωB97M-V": -50.8, "PBE0-D3(BJ)": -49.5, "r²SCAN-D4": -56.4, "LC-ωPBE-D3(BJ)": -59.5, "ωB97M-V in C-PCM": -40.5}, "energy_without_thermal_terms_by_ωB97M-V_kJ_per_mol": -138.1, "centre": "Si2", "centre's_charge": 1.88, "centre's_neighbours": [{"atoms": "Si2–N5", "group": "NH₂(Si), which leaves", "length_ang": 1.929, "bond_order": 0.48, "charge": -0.93, "hydrogen_bonds_accepted": 0}, {"atoms": "Si2–N1", "group": "NH₃", "length_ang": 1.912, "bond_order": 0.49, "charge": -0.76, "hydrogen_bonds_accepted": 0, "angle_from_the_leaving_atom": 178}, {"atoms": "Si2–F3", "group": "F", "length_ang": 1.683, "bond_order": 0.51, "charge": -0.62, "hydrogen_bonds_accepted": 0, "angle_from_the_leaving_atom": 91}, {"atoms": "Si2–F4", "group": "F", "length_ang": 1.685, "bond_order": 0.52, "charge": -0.64, "hydrogen_bonds_accepted": 0, "angle_from_the_leaving_atom": 89}, {"atoms": "Si2–O11", "group": "O(P)", "length_ang": 1.739, "bond_order": 0.56, "charge": -1.01, "hydrogen_bonds_accepted": 0, "angle_from_the_leaving_atom": 90}, {"atoms": "Si2–O13", "group": "OH₂", "length_ang": 1.846, "bond_order": 0.46, "charge": -0.73, "hydrogen_bonds_accepted": 0, "angle_from_the_leaving_atom": 92}]}, {"point": "saddle 4", "what": "Between the two ends of its descents, H27 moves from O13 to O8.", "unstable_mode_per_cm": "777i", "that_mode_mostly_changes": ["O13–H27", "O8–H27"], "free_energy_at_25_C_kJ_per_mol": {"ωB97M-V": -57.3, "PBE0-D3(BJ)": -57.2, "r²SCAN-D4": -65.6, "LC-ωPBE-D3(BJ)": -67.0, "ωB97M-V in C-PCM": -51.6}, "energy_without_thermal_terms_by_ωB97M-V_kJ_per_mol": -135.4, "note": "By ωB97M-V, with the thermal terms, it lies under a neighbouring minimum, and so is no barrier from that side.", "centre": "Si2", "centre's_charge": 1.87, "centre's_neighbours": [{"atoms": "Si2–N5", "group": "NH₂(Si), which leaves", "length_ang": 1.934, "bond_order": 0.47, "charge": -0.93, "hydrogen_bonds_accepted": 0}, {"atoms": "Si2–N1", "group": "NH₃", "length_ang": 1.915, "bond_order": 0.48, "charge": -0.76, "hydrogen_bonds_accepted": 0, "angle_from_the_leaving_atom": 178}, {"atoms": "Si2–F3", "group": "F", "length_ang": 1.692, "bond_order": 0.5, "charge": -0.62, "hydrogen_bonds_accepted": 0, "angle_from_the_leaving_atom": 90}, {"atoms": "Si2–F4", "group": "F", "length_ang": 1.69, "bond_order": 0.51, "charge": -0.64, "hydrogen_bonds_accepted": 0, "angle_from_the_leaving_atom": 89}, {"atoms": "Si2–O11", "group": "O(P)", "length_ang": 1.77, "bond_order": 0.52, "charge": -1.0, "hydrogen_bonds_accepted": 0, "angle_from_the_leaving_atom": 89}, {"atoms": "Si2–O13", "group": "OH", "length_ang": 1.789, "bond_order": 0.52, "charge": -0.81, "hydrogen_bonds_accepted": 1, "angle_from_the_leaving_atom": 93}], "other_changing_bonds": [{"atoms": "O8–H27", "length_ang": 1.206, "bond_order": 0.42}, {"atoms": "O13–H27", "length_ang": 1.209, "bond_order": 0.41}]}, {"point": "intermediate 4", "what": "an adduct", "molecules": "Si₂H₁₁PN₂O₅F₂ + 3 H₂O", "free_energy_at_25_C_kJ_per_mol": {"ωB97M-V": -60.1, "PBE0-D3(BJ)": -54.8, "r²SCAN-D4": -62.9, "LC-ωPBE-D3(BJ)": -65.4, "ωB97M-V in C-PCM": -58.8}, "energy_without_thermal_terms_by_ωB97M-V_kJ_per_mol": -150.5, "centre": "Si2", "centre's_charge": 1.87, "centre's_neighbours": [{"atoms": "Si2–N5", "group": "NH₂(Si), which leaves", "length_ang": 1.966, "bond_order": 0.45, "charge": -0.93, "hydrogen_bonds_accepted": 0}, {"atoms": "Si2–N1", "group": "NH₃", "length_ang": 1.946, "bond_order": 0.46, "charge": -0.77, "hydrogen_bonds_accepted": 0, "angle_from_the_leaving_atom": 87}, {"atoms": "Si2–F3", "group": "F", "length_ang": 1.694, "bond_order": 0.51, "charge": -0.64, "hydrogen_bonds_accepted": 0, "angle_from_the_leaving_atom": 88}, {"atoms": "Si2–F4", "group": "F", "length_ang": 1.718, "bond_order": 0.48, "charge": -0.59, "hydrogen_bonds_accepted": 1, "angle_from_the_leaving_atom": 87}, {"atoms": "Si2–O8", "group": "O(P)", "length_ang": 1.74, "bond_order": 0.52, "charge": -0.98, "hydrogen_bonds_accepted": 0, "angle_from_the_leaving_atom": 86}, {"atoms": "Si2–O13", "group": "OH", "length_ang": 1.723, "bond_order": 0.61, "charge": -0.89, "hydrogen_bonds_accepted": 1, "angle_from_the_leaving_atom": 178}]}, {"point": "saddle 5", "what": "Between the two ends of its descents, Si2–O11 breaks.", "unstable_mode_per_cm": "66i", "that_mode_mostly_changes": ["Si2–O11"], "free_energy_at_25_C_kJ_per_mol": {"ωB97M-V": 1.7, "PBE0-D3(BJ)": 5.5, "r²SCAN-D4": -4.6, "LC-ωPBE-D3(BJ)": 0.7, "ωB97M-V in C-PCM": 9.4}, "energy_without_thermal_terms_by_ωB97M-V_kJ_per_mol": -82.8, "centre": "Si2", "centre's_charge": 1.92, "centre's_neighbours": [{"atoms": "Si2–N5", "group": "NH₂(Si), which leaves", "length_ang": 1.919, "bond_order": 0.5, "charge": -0.93, "hydrogen_bonds_accepted": 0}, {"atoms": "Si2–N1", "group": "NH₃", "length_ang": 1.898, "bond_order": 0.51, "charge": -0.77, "hydrogen_bonds_accepted": 0, "angle_from_the_leaving_atom": 171}, {"atoms": "Si2–F3", "group": "F", "length_ang": 1.648, "bond_order": 0.56, "charge": -0.59, "hydrogen_bonds_accepted": 0, "angle_from_the_leaving_atom": 87}, {"atoms": "Si2–F4", "group": "F", "length_ang": 1.631, "bond_order": 0.59, "charge": -0.6, "hydrogen_bonds_accepted": 0, "angle_from_the_leaving_atom": 93}, {"atoms": "Si2–O11", "group": "O(P)", "length_ang": 2.802, "bond_order": 0.08, "charge": -1.05, "hydrogen_bonds_accepted": 1, "angle_from_the_leaving_atom": 86}, {"atoms": "Si2–O13", "group": "OH", "length_ang": 1.654, "bond_order": 0.73, "charge": -0.89, "hydrogen_bonds_accepted": 1, "angle_from_the_leaving_atom": 93}]}, {"point": "intermediate 5", "what": "an adduct", "molecules": "Si₂H₉N₂OF₂⁺ + H₂PO₄⁻ + 3 H₂O", "free_energy_at_25_C_kJ_per_mol": {"ωB97M-V": -27.8, "PBE0-D3(BJ)": -30.9, "r²SCAN-D4": -38.6, "LC-ωPBE-D3(BJ)": -34.2, "ωB97M-V in C-PCM": -23.0}, "energy_without_thermal_terms_by_ωB97M-V_kJ_per_mol": -112.6, "centre": "Si2", "centre's_charge": 1.95, "centre's_neighbours": [{"atoms": "Si2–N5", "group": "NH₂(Si), which leaves", "length_ang": 1.917, "bond_order": 0.5, "charge": -0.94, "hydrogen_bonds_accepted": 0}, {"atoms": "Si2–N1", "group": "NH₃", "length_ang": 1.919, "bond_order": 0.48, "charge": -0.76, "hydrogen_bonds_accepted": 0, "angle_from_the_leaving_atom": 174}, {"atoms": "Si2–F3", "group": "F", "length_ang": 1.627, "bond_order": 0.6, "charge": -0.59, "hydrogen_bonds_accepted": 0, "angle_from_the_leaving_atom": 89}, {"atoms": "Si2–F4", "group": "F", "length_ang": 1.631, "bond_order": 0.59, "charge": -0.59, "hydrogen_bonds_accepted": 0, "angle_from_the_leaving_atom": 89}, {"atoms": "Si2–O14", "group": "OH", "length_ang": 1.625, "bond_order": 0.79, "charge": -0.92, "hydrogen_bonds_accepted": 1, "angle_from_the_leaving_atom": 96}]}, {"point": "saddle 6", "what": "Between the two ends of its descents, Si2–O13 forms.", "unstable_mode_per_cm": "87i", "that_mode_mostly_changes": ["Si2–O13"], "free_energy_at_25_C_kJ_per_mol": {"ωB97M-V": 0.6, "PBE0-D3(BJ)": 4.2, "r²SCAN-D4": -4.1, "LC-ωPBE-D3(BJ)": -1.6, "ωB97M-V in C-PCM": 15.9}, "energy_without_thermal_terms_by_ωB97M-V_kJ_per_mol": -87.3, "centre": "Si2", "centre's_charge": 1.93, "centre's_neighbours": [{"atoms": "Si2–N5", "group": "NH₂(Si), which leaves", "length_ang": 1.903, "bond_order": 0.51, "charge": -0.94, "hydrogen_bonds_accepted": 0}, {"atoms": "Si2–N1", "group": "NH₃", "length_ang": 1.915, "bond_order": 0.49, "charge": -0.76, "hydrogen_bonds_accepted": 0, "angle_from_the_leaving_atom": 171}, {"atoms": "Si2–F3", "group": "F", "length_ang": 1.63, "bond_order": 0.58, "charge": -0.59, "hydrogen_bonds_accepted": 0, "angle_from_the_leaving_atom": 95}, {"atoms": "Si2–F4", "group": "F", "length_ang": 1.64, "bond_order": 0.58, "charge": -0.6, "hydrogen_bonds_accepted": 0, "angle_from_the_leaving_atom": 88}, {"atoms": "Si2–O7", "group": "OH", "length_ang": 1.65, "bond_order": 0.72, "charge": -0.88, "hydrogen_bonds_accepted": 1, "angle_from_the_leaving_atom": 89}, {"atoms": "Si2–O13", "group": "OH₂", "length_ang": 2.865, "bond_order": 0.08, "charge": -0.82, "hydrogen_bonds_accepted": 0, "angle_from_the_leaving_atom": 89}]}, {"point": "intermediate 6", "what": "an adduct", "molecules": "Si₂H₁₁N₂O₂F₂⁺ + H₂PO₄⁻ + 2 H₂O", "free_energy_at_25_C_kJ_per_mol": {"ωB97M-V": -47.6, "PBE0-D3(BJ)": -44.7, "r²SCAN-D4": -55.0, "LC-ωPBE-D3(BJ)": -55.7, "ωB97M-V in C-PCM": -32.4}, "energy_without_thermal_terms_by_ωB97M-V_kJ_per_mol": -134.3, "centre": "Si2", "centre's_charge": 1.88, "centre's_neighbours": [{"atoms": "Si2–N5", "group": "NH₂(Si), which leaves", "length_ang": 1.947, "bond_order": 0.46, "charge": -0.92, "hydrogen_bonds_accepted": 0}, {"atoms": "Si2–N1", "group": "NH₃", "length_ang": 1.926, "bond_order": 0.47, "charge": -0.76, "hydrogen_bonds_accepted": 0, "angle_from_the_leaving_atom": 177}, {"atoms": "Si2–F3", "group": "F", "length_ang": 1.691, "bond_order": 0.51, "charge": -0.62, "hydrogen_bonds_accepted": 0, "angle_from_the_leaving_atom": 89}, {"atoms": "Si2–F4", "group": "F", "length_ang": 1.68, "bond_order": 0.53, "charge": -0.63, "hydrogen_bonds_accepted": 0, "angle_from_the_leaving_atom": 90}, {"atoms": "Si2–O7", "group": "OH", "length_ang": 1.739, "bond_order": 0.57, "charge": -0.86, "hydrogen_bonds_accepted": 2, "angle_from_the_leaving_atom": 91}, {"atoms": "Si2–O13", "group": "OH₂", "length_ang": 1.814, "bond_order": 0.47, "charge": -0.74, "hydrogen_bonds_accepted": 0, "angle_from_the_leaving_atom": 90}]}, {"point": "saddle 7", "what": "Between the two ends of its descents, H27 moves from O13 to O12.", "unstable_mode_per_cm": "615i", "that_mode_mostly_changes": ["O13–H27", "O12–H27"], "free_energy_at_25_C_kJ_per_mol": {"ωB97M-V": -54.3, "PBE0-D3(BJ)": -53.3, "r²SCAN-D4": -64.6, "LC-ωPBE-D3(BJ)": -63.6, "ωB97M-V in C-PCM": -40.4}, "energy_without_thermal_terms_by_ωB97M-V_kJ_per_mol": -131.2, "note": "By ωB97M-V, with the thermal terms, it lies under a neighbouring minimum, and so is no barrier from that side.", "centre": "Si2", "centre's_charge": 1.88, "centre's_neighbours": [{"atoms": "Si2–N5", "group": "NH₂(Si), which leaves", "length_ang": 1.959, "bond_order": 0.45, "charge": -0.92, "hydrogen_bonds_accepted": 0}, {"atoms": "Si2–N1", "group": "NH₃", "length_ang": 1.932, "bond_order": 0.47, "charge": -0.76, "hydrogen_bonds_accepted": 0, "angle_from_the_leaving_atom": 177}, {"atoms": "Si2–F3", "group": "F", "length_ang": 1.696, "bond_order": 0.51, "charge": -0.62, "hydrogen_bonds_accepted": 0, "angle_from_the_leaving_atom": 89}, {"atoms": "Si2–F4", "group": "F", "length_ang": 1.691, "bond_order": 0.52, "charge": -0.64, "hydrogen_bonds_accepted": 0, "angle_from_the_leaving_atom": 89}, {"atoms": "Si2–O7", "group": "OH", "length_ang": 1.749, "bond_order": 0.56, "charge": -0.85, "hydrogen_bonds_accepted": 2, "angle_from_the_leaving_atom": 91}, {"atoms": "Si2–O13", "group": "OH₂", "length_ang": 1.764, "bond_order": 0.52, "charge": -0.8, "hydrogen_bonds_accepted": 0, "angle_from_the_leaving_atom": 91}], "other_changing_bonds": [{"atoms": "O12–H27", "length_ang": 1.212, "bond_order": 0.41}, {"atoms": "O13–H27", "length_ang": 1.196, "bond_order": 0.42}]}, {"point": "intermediate 7", "what": "an adduct", "molecules": "Si₂H₁₀N₂O₂F₂ + H₃PO₄ + 2 H₂O", "free_energy_at_25_C_kJ_per_mol": {"ωB97M-V": -56.7, "PBE0-D3(BJ)": -53.7, "r²SCAN-D4": -64.2, "LC-ωPBE-D3(BJ)": -64.3, "ωB97M-V in C-PCM": -46.0}, "energy_without_thermal_terms_by_ωB97M-V_kJ_per_mol": -138.7, "centre": "Si2", "centre's_charge": 1.88, "centre's_neighbours": [{"atoms": "Si2–N5", "group": "NH₂(Si), which leaves", "length_ang": 1.969, "bond_order": 0.44, "charge": -0.92, "hydrogen_bonds_accepted": 0}, {"atoms": "Si2–N1", "group": "NH₃", "length_ang": 1.939, "bond_order": 0.46, "charge": -0.75, "hydrogen_bonds_accepted": 0, "angle_from_the_leaving_atom": 176}, {"atoms": "Si2–F3", "group": "F", "length_ang": 1.703, "bond_order": 0.5, "charge": -0.63, "hydrogen_bonds_accepted": 0, "angle_from_the_leaving_atom": 89}, {"atoms": "Si2–F4", "group": "F", "length_ang": 1.703, "bond_order": 0.51, "charge": -0.64, "hydrogen_bonds_accepted": 0, "angle_from_the_leaving_atom": 88}, {"atoms": "Si2–O7", "group": "OH", "length_ang": 1.742, "bond_order": 0.56, "charge": -0.85, "hydrogen_bonds_accepted": 2, "angle_from_the_leaving_atom": 91}, {"atoms": "Si2–O13", "group": "OH", "length_ang": 1.748, "bond_order": 0.57, "charge": -0.87, "hydrogen_bonds_accepted": 1, "angle_from_the_leaving_atom": 91}], "imaginary_modes_counted_as_real_per_cm": ["38i", "25i"]}, {"point": "saddle 8", "what": "Between the two ends of its descents, Si2–N5 breaks.", "unstable_mode_per_cm": "69i", "that_mode_mostly_changes": ["Si2–N5"], "free_energy_at_25_C_kJ_per_mol": {"ωB97M-V": -10.9, "PBE0-D3(BJ)": -7.0, "r²SCAN-D4": -17.3, "LC-ωPBE-D3(BJ)": -10.8, "ωB97M-V in C-PCM": -7.6}, "energy_without_thermal_terms_by_ωB97M-V_kJ_per_mol": -87.2, "centre": "Si2", "centre's_charge": 1.95, "centre's_neighbours": [{"atoms": "Si2–N5", "group": "NH₂(Si), which leaves", "length_ang": 3.287, "bond_order": 0, "charge": -1.03, "hydrogen_bonds_accepted": 0}, {"atoms": "Si2–N1", "group": "NH₃", "length_ang": 1.918, "bond_order": 0.47, "charge": -0.77, "hydrogen_bonds_accepted": 0, "angle_from_the_leaving_atom": 68}, {"atoms": "Si2–F3", "group": "F", "length_ang": 1.652, "bond_order": 0.58, "charge": -0.6, "hydrogen_bonds_accepted": 0, "angle_from_the_leaving_atom": 74}, {"atoms": "Si2–F4", "group": "F", "length_ang": 1.67, "bond_order": 0.57, "charge": -0.61, "hydrogen_bonds_accepted": 0, "angle_from_the_leaving_atom": 92}, {"atoms": "Si2–O7", "group": "OH", "length_ang": 1.676, "bond_order": 0.65, "charge": -0.86, "hydrogen_bonds_accepted": 2, "angle_from_the_leaving_atom": 167}, {"atoms": "Si2–O13", "group": "OH", "length_ang": 1.685, "bond_order": 0.67, "charge": -0.88, "hydrogen_bonds_accepted": 1, "angle_from_the_leaving_atom": 75}]}, {"point": "the products' complex", "molecules": "SiH₅NO₂F₂ + H₂PO₄⁻ + SiH₆N⁺ + 2 H₂O", "free_energy_at_25_C_kJ_per_mol": {"ωB97M-V": -63.9, "PBE0-D3(BJ)": -61.5, "r²SCAN-D4": -72.9, "LC-ωPBE-D3(BJ)": -66.8, "ωB97M-V in C-PCM": -49.8}, "energy_without_thermal_terms_by_ωB97M-V_kJ_per_mol": -143.2, "centre": "Si2", "centre's_charge": 1.95, "centre's_neighbours": [{"atoms": "Si2–N5", "group": "NH₃(Si), which leaves", "length_ang": 5.163, "bond_order": 0, "charge": -0.79, "hydrogen_bonds_accepted": 0}, {"atoms": "Si2–N1", "group": "NH₃", "length_ang": 1.946, "bond_order": 0.44, "charge": -0.77, "hydrogen_bonds_accepted": 0}, {"atoms": "Si2–F3", "group": "F", "length_ang": 1.722, "bond_order": 0.49, "charge": -0.6, "hydrogen_bonds_accepted": 1}, {"atoms": "Si2–F4", "group": "F", "length_ang": 1.638, "bond_order": 0.59, "charge": -0.6, "hydrogen_bonds_accepted": 0}, {"atoms": "Si2–O7", "group": "OH", "length_ang": 1.643, "bond_order": 0.75, "charge": -0.94, "hydrogen_bonds_accepted": 0}, {"atoms": "Si2–O15", "group": "OH", "length_ang": 1.655, "bond_order": 0.72, "charge": -0.91, "hydrogen_bonds_accepted": 1}]}], "another_path": {"mechanism": "associative: the centre takes a new group, and the bond breaks afterwards", "points": ["the reactants' complex", {"point": "saddle 9", "what": "Between the two ends of its descents, Si2–O7 forms.", "unstable_mode_per_cm": "65i", "that_mode_mostly_changes": ["Si2–O7"], "free_energy_at_25_C_kJ_per_mol": {"ωB97M-V": 48.6, "PBE0-D3(BJ)": 46.6, "r²SCAN-D4": 44.9, "LC-ωPBE-D3(BJ)": 47.9, "ωB97M-V in C-PCM": 59.1}, "energy_without_thermal_terms_by_ωB97M-V_kJ_per_mol": -17.4, "centre": "Si2", "centre's_charge": 2.02, "centre's_neighbours": [{"atoms": "Si2–N5", "group": "NH(Si), which leaves", "length_ang": 1.664, "bond_order": 0.88, "charge": -1.21, "hydrogen_bonds_accepted": 0}, {"atoms": "Si2–N1", "group": "NH₃", "length_ang": 1.775, "bond_order": 0.61, "charge": -0.84, "hydrogen_bonds_accepted": 0, "angle_from_the_leaving_atom": 115}, {"atoms": "Si2–F3", "group": "F", "length_ang": 1.595, "bond_order": 0.66, "charge": -0.56, "hydrogen_bonds_accepted": 0, "angle_from_the_leaving_atom": 112}, {"atoms": "Si2–F4", "group": "F", "length_ang": 1.59, "bond_order": 0.67, "charge": -0.56, "hydrogen_bonds_accepted": 0, "angle_from_the_leaving_atom": 113}, {"atoms": "Si2–O7", "group": "OH₂", "length_ang": 3.186, "bond_order": 0, "charge": -0.79, "hydrogen_bonds_accepted": 1, "angle_from_the_leaving_atom": 77}]}, {"point": "intermediate 8", "what": "an adduct", "molecules": "Si₂H₉N₂OF₂⁺ + H₂PO₄⁻ + 3 H₂O", "free_energy_at_25_C_kJ_per_mol": {"ωB97M-V": 5.2, "PBE0-D3(BJ)": 1.4, "r²SCAN-D4": -8.3, "LC-ωPBE-D3(BJ)": 1.0, "ωB97M-V in C-PCM": 14.5}, "energy_without_thermal_terms_by_ωB97M-V_kJ_per_mol": -70.3, "centre": "Si2", "centre's_charge": 1.93, "centre's_neighbours": [{"atoms": "Si2–N5", "group": "NH(Si), which leaves", "length_ang": 1.701, "bond_order": 0.85, "charge": -1.18, "hydrogen_bonds_accepted": 0}, {"atoms": "Si2–N1", "group": "NH₃", "length_ang": 1.867, "bond_order": 0.52, "charge": -0.78, "hydrogen_bonds_accepted": 0, "angle_from_the_leaving_atom": 122}, {"atoms": "Si2–F3", "group": "F", "length_ang": 1.704, "bond_order": 0.48, "charge": -0.62, "hydrogen_bonds_accepted": 1, "angle_from_the_leaving_atom": 92}, {"atoms": "Si2–F4", "group": "F", "length_ang": 1.68, "bond_order": 0.53, "charge": -0.64, "hydrogen_bonds_accepted": 0, "angle_from_the_leaving_atom": 94}, {"atoms": "Si2–O14", "group": "OH₂", "length_ang": 1.723, "bond_order": 0.59, "charge": -0.73, "hydrogen_bonds_accepted": 0, "angle_from_the_leaving_atom": 127}]}, {"point": "saddle 10", "what": "Between the two ends of its descents, H29 moves from O14 to O10.", "unstable_mode_per_cm": "247i", "that_mode_mostly_changes": ["O10–H29", "O14–H29"], "free_energy_at_25_C_kJ_per_mol": {"ωB97M-V": 2.3, "PBE0-D3(BJ)": -1.6, "r²SCAN-D4": -11.7, "LC-ωPBE-D3(BJ)": -2.0, "ωB97M-V in C-PCM": 11.0}, "energy_without_thermal_terms_by_ωB97M-V_kJ_per_mol": -70.6, "note": "By ωB97M-V, with the thermal terms, it lies under a neighbouring minimum, and so is no barrier from that side.", "centre": "Si2", "centre's_charge": 1.92, "centre's_neighbours": [{"atoms": "Si2–N5", "group": "NH(Si), which leaves", "length_ang": 1.702, "bond_order": 0.84, "charge": -1.18, "hydrogen_bonds_accepted": 0}, {"atoms": "Si2–N1", "group": "NH₃", "length_ang": 1.87, "bond_order": 0.52, "charge": -0.78, "hydrogen_bonds_accepted": 0, "angle_from_the_leaving_atom": 122}, {"atoms": "Si2–F3", "group": "F", "length_ang": 1.707, "bond_order": 0.48, "charge": -0.62, "hydrogen_bonds_accepted": 1, "angle_from_the_leaving_atom": 92}, {"atoms": "Si2–F4", "group": "F", "length_ang": 1.683, "bond_order": 0.52, "charge": -0.64, "hydrogen_bonds_accepted": 0, "angle_from_the_leaving_atom": 94}, {"atoms": "Si2–O14", "group": "OH₂", "length_ang": 1.714, "bond_order": 0.6, "charge": -0.75, "hydrogen_bonds_accepted": 0, "angle_from_the_leaving_atom": 127}], "other_changing_bonds": [{"atoms": "O10–H29", "length_ang": 1.321, "bond_order": 0.32}, {"atoms": "O14–H29", "length_ang": 1.12, "bond_order": 0.5}]}, {"point": "intermediate 9", "what": "an adduct", "molecules": "Si₂H₈N₂OF₂ + H₃PO₄ + 3 H₂O", "free_energy_at_25_C_kJ_per_mol": {"ωB97M-V": -23.4, "PBE0-D3(BJ)": -25.0, "r²SCAN-D4": -30.5, "LC-ωPBE-D3(BJ)": -27.9, "ωB97M-V in C-PCM": -22.0}, "energy_without_thermal_terms_by_ωB97M-V_kJ_per_mol": -90.2, "centre": "Si2", "centre's_charge": 1.91, "centre's_neighbours": [{"atoms": "Si2–N5", "group": "NH(Si), which leaves", "length_ang": 1.712, "bond_order": 0.81, "charge": -1.18, "hydrogen_bonds_accepted": 0}, {"atoms": "Si2–N1", "group": "NH₃", "length_ang": 1.859, "bond_order": 0.52, "charge": -0.8, "hydrogen_bonds_accepted": 0, "angle_from_the_leaving_atom": 119}, {"atoms": "Si2–F3", "group": "F", "length_ang": 1.737, "bond_order": 0.47, "charge": -0.62, "hydrogen_bonds_accepted": 1, "angle_from_the_leaving_atom": 92}, {"atoms": "Si2–F4", "group": "F", "length_ang": 1.7, "bond_order": 0.49, "charge": -0.64, "hydrogen_bonds_accepted": 0, "angle_from_the_leaving_atom": 92}, {"atoms": "Si2–O15", "group": "OH", "length_ang": 1.672, "bond_order": 0.7, "charge": -0.86, "hydrogen_bonds_accepted": 1, "angle_from_the_leaving_atom": 127}]}, {"point": "saddle 11", "what": "Between the two ends of its descents, H18 moves from O8 to N5.", "unstable_mode_per_cm": "935i", "that_mode_mostly_changes": ["N5–H18", "O8–H18"], "free_energy_at_25_C_kJ_per_mol": {"ωB97M-V": 4.5, "PBE0-D3(BJ)": -0.7, "r²SCAN-D4": -9.4, "LC-ωPBE-D3(BJ)": -2.7, "ωB97M-V in C-PCM": 11.8}, "energy_without_thermal_terms_by_ωB97M-V_kJ_per_mol": -65.6, "centre": "Si2", "centre's_charge": 1.93, "centre's_neighbours": [{"atoms": "Si2–N5", "group": "NH(Si), which leaves", "length_ang": 1.79, "bond_order": 0.64, "charge": -1.08, "hydrogen_bonds_accepted": 1}, {"atoms": "Si2–N1", "group": "NH₃", "length_ang": 1.876, "bond_order": 0.52, "charge": -0.77, "hydrogen_bonds_accepted": 0, "angle_from_the_leaving_atom": 120}, {"atoms": "Si2–F3", "group": "F", "length_ang": 1.685, "bond_order": 0.52, "charge": -0.64, "hydrogen_bonds_accepted": 0, "angle_from_the_leaving_atom": 91}, {"atoms": "Si2–F4", "group": "F", "length_ang": 1.702, "bond_order": 0.49, "charge": -0.63, "hydrogen_bonds_accepted": 0, "angle_from_the_leaving_atom": 89}, {"atoms": "Si2–O14", "group": "OH", "length_ang": 1.642, "bond_order": 0.78, "charge": -0.88, "hydrogen_bonds_accepted": 1, "angle_from_the_leaving_atom": 123}], "other_changing_bonds": [{"atoms": "N5–H18", "length_ang": 1.307, "bond_order": 0.4}, {"atoms": "O8–H18", "length_ang": 1.199, "bond_order": 0.43}]}, "intermediate 5", "saddle 6", "intermediate 6", "saddle 7", "intermediate 7", "saddle 8", "the products' complex"]}, "net_reaction": {"about": "That bond's reaction with the neutral reagent, between separate molecules in the continuum with no explicit water, each at 1 mol/L but for water, which is pure. Against eight measured equilibria, ωB97M-V's net reactions are 28 kJ/mol (109%) too favourable for the four in which HF replaces a borate's OH, and 6 (47%) off on average for the rest.", "smiles": "N[Si](F)(F)N[SiH3] + O >> N[SiH3] + N[Si](O)(F)F", "free_energy_at_25_C_kJ_per_mol": {"ωB97M-V": -32.6, "PBE0-D3(BJ)": -29.9, "r²SCAN-D4": -35.5, "LC-ωPBE-D3(BJ)": -28.6, "CCSD(T)": -31.8, "ωB97M-V in C-PCM": -37.2}, "energy_without_thermal_terms_by_ωB97M-V_kJ_per_mol": -17.5}, "other_saddles_or_held_points": {"about": "These are the structures' own B3LYP-D4 energies, with no thermal terms, above the reactants' complex. None is on the paths above.", "list": [{"between": ["the products' complex", "intermediate 6"], "is_a_saddle": true, "energy_kJ_per_mol": -9.6, "changing_bonds_ang": ["Si–N 3.12"]}, {"between": ["intermediate 9", "an adduct"], "is_a_saddle": true, "energy_kJ_per_mol": -9.1, "changing_bonds_ang": ["Si–O 2.21"]}, {"between": ["intermediate 2", "an adduct"], "is_a_saddle": true, "energy_kJ_per_mol": -7.6, "changing_bonds_ang": ["O–H 2.65"]}, {"between": ["intermediate 9", "intermediate 4"], "is_a_saddle": true, "energy_kJ_per_mol": -7.6, "changing_bonds_ang": ["Si–O 2.54", "O–H 1.02"]}]}, "starts_in_the_search": 8594, "series": ["Si–NHSiH₃, with NH₂ or F on the centre, in which what changes is the number of F groups on the centre", "Si(NH₂)F₂–NHSiH₃ with each etchant"], "structures_ang": {"the separate cluster": ["N 0.248 1.161 1.427", "Si 1.192 0.328 0.321", "F 2.471 -0.463 0.915", "F 1.914 1.456 -0.581", "N 0.290 -0.795 -0.556", "Si -1.391 -0.720 -1.014", "H 0.493 2.091 1.761", "H -0.384 0.680 2.063", "H 0.787 -1.632 -0.867", "H -2.291 -1.127 0.095", "H -1.588 -1.644 -2.155", "H -1.741 0.665 -1.408"], "the reactants' complex": ["N 2.242 -0.906 0.683", "Si 1.290 -2.182 0.073", "F 1.215 -3.463 1.049", "F 2.121 -2.760 -1.182", "N -0.283 -1.729 -0.288", "Si -1.792 -2.574 -0.102", "O 2.206 1.235 -0.950", "O -1.146 0.745 -1.594", "P -1.182 1.945 -0.693", "O -2.368 1.873 0.350", "O -1.616 3.181 -1.616", "O 0.117 2.269 0.029", "O 1.064 0.373 -3.074", "O -1.981 0.443 2.496", "O 0.677 0.970 2.385", "H 3.225 -1.114 0.871", "H 1.839 -0.381 1.472", "H 2.303 0.403 -0.358", "H -1.525 -4.026 0.015", "H -2.525 -2.135 1.116", "H -2.650 -2.302 -1.278", "H 1.873 0.881 -1.857", "H 1.377 1.726 -0.554", "H -0.410 -0.801 -0.726", "H -2.221 1.285 1.165", "H -1.629 4.039 -1.159", "H 1.201 -0.577 -3.211", "H 0.178 0.454 -2.626", "H -0.999 0.533 2.589", "H -2.144 -0.502 2.344", "H 1.024 1.579 3.053", "H 0.519 1.520 1.578"], "saddle 1": ["N -0.107 -2.387 1.055", "Si -0.628 -2.213 -0.652", "F -1.787 -3.321 -0.701", "F 0.544 -2.813 -1.544", "N -1.271 -0.765 -1.149", "Si -2.904 -0.144 -1.135", "O -0.062 0.784 3.765", "O 1.515 -0.565 -0.138", "P 1.783 0.702 0.629", "O 3.053 1.447 -0.014", "O 2.037 0.601 2.105", "O 0.558 1.721 0.445", "O -1.802 -0.898 2.566", "O 0.034 1.759 -2.176", "O 2.753 1.610 -2.716", "H 0.816 -1.933 1.149", "H -0.041 -3.361 1.377", "H 3.033 0.818 -3.204", "H -3.773 -1.158 -0.498", "H -2.947 1.123 -0.367", "H -3.373 0.125 -2.516", "H 0.283 1.822 -0.509", "H 0.725 0.753 3.155", "H 3.011 1.501 -1.005", "H -0.584 -0.060 -1.441", "H -0.354 1.708 3.753", "H -2.277 -1.378 3.262", "H -1.212 -0.254 3.043", "H 0.959 1.772 -2.513", "H -0.413 2.517 -2.581", "H -0.775 -1.867 1.708", "H 3.204 2.351 -3.152"], "intermediate 1": ["N -1.364 -2.103 0.920", "Si -0.384 -1.019 -0.223", "F 0.994 -1.426 0.694", "F -1.843 -0.682 -1.003", "N 0.371 -1.578 -1.669", "Si 1.818 -2.550 -1.760", "O -0.787 0.672 4.114", "O -0.294 0.593 0.270", "P 0.747 1.620 0.826", "O 2.074 1.434 -0.004", "O 1.027 1.519 2.276", "O 0.129 3.017 0.465", "O -2.788 -0.464 2.674", "O -0.332 3.180 -2.088", "O 1.433 1.085 -2.547", "H -0.785 -2.730 1.488", "H -2.048 -2.679 0.416", "H 1.065 0.177 -2.466", "H 3.018 -1.771 -1.377", "H 1.753 -3.768 -0.914", "H 1.954 -2.970 -3.177", "H -0.102 3.127 -0.522", "H -1.049 1.448 4.631", "H 1.950 1.362 -0.999", "H -0.253 -1.660 -2.473", "H -0.127 1.008 3.458", "H -3.240 0.237 2.180", "H -2.093 0.003 3.208", "H 0.226 2.434 -2.408", "H -1.242 2.941 -2.324", "H -1.925 -1.507 1.587", "H 2.096 1.048 -3.255"], "saddle 2": ["N -1.743 -2.179 0.342", "Si -0.421 -0.833 0.073", "F 0.514 -1.750 1.117", "F -1.675 0.083 -0.540", "N 0.367 -1.266 -1.413", "Si 1.591 -2.498 -1.565", "O 0.097 0.593 4.138", "O 0.337 0.552 0.714", "P 0.486 2.084 0.873", "O 1.762 2.469 0.026", "O 0.651 2.513 2.284", "O -0.755 2.801 0.230", "O -1.889 -0.368 2.481", "O -0.983 2.335 -2.323", "O 1.566 1.216 -2.281", "H -1.342 -3.120 0.407", "H -2.457 -2.190 -0.393", "H 1.270 0.308 -2.018", "H 2.800 -2.106 -0.804", "H 1.147 -3.832 -1.083", "H 1.930 -2.608 -3.005", "H -0.879 2.647 -0.768", "H -1.188 -0.064 3.108", "H 1.793 2.034 -0.882", "H -0.236 -1.181 -2.234", "H 0.381 1.300 3.508", "H -2.429 0.419 2.318", "H 0.852 -0.011 4.197", "H -0.076 1.998 -2.505", "H -1.535 1.536 -2.316", "H -2.220 -1.986 1.233", "H 2.286 1.104 -2.920"], "intermediate 2": ["N -1.704 -2.183 -0.344", "Si -0.347 -0.789 -0.110", "F 0.236 -1.671 1.207", "F -1.177 0.096 -1.274", "N 0.770 -1.555 -1.289", "Si 1.914 -2.784 -0.873", "O -0.383 0.867 3.308", "O 0.744 0.534 0.296", "P 1.004 2.044 0.363", "O 2.312 2.315 -0.465", "O 1.129 2.557 1.759", "O -0.109 2.811 -0.465", "O -1.591 -0.047 1.153", "O -2.622 2.332 0.360", "O 2.364 0.542 -2.353", "H -1.379 -3.089 0.007", "H -1.944 -2.317 -1.331", "H 1.829 -0.206 -1.960", "H 2.626 -3.193 -2.113", "H 2.915 -2.256 0.087", "H 1.325 -4.017 -0.279", "H -1.046 2.689 -0.144", "H 0.188 1.543 2.863", "H 2.413 1.661 -1.243", "H 0.342 -1.704 -2.205", "H -0.978 1.371 3.885", "H -2.067 0.760 0.826", "H -1.164 0.238 2.023", "H -2.972 2.891 1.074", "H -3.283 2.370 -0.350", "H -2.578 -1.974 0.147", "H 3.233 0.164 -2.559"], "saddle 3": ["N 1.104 -1.657 1.101", "Si -0.428 -0.856 0.213", "F -1.107 -2.407 0.209", "F -1.865 -0.205 -0.420", "N 0.369 -1.026 -1.424", "Si 0.340 -2.544 -2.302", "O -1.430 1.695 2.884", "O 0.250 0.683 0.579", "P 0.714 2.124 0.225", "O 2.178 2.079 -0.210", "O 0.407 3.029 1.385", "O -0.091 2.568 -1.079", "O -1.201 -0.711 1.955", "O -2.699 2.375 -0.596", "O 2.732 0.018 -1.384", "H 1.949 -1.089 0.996", "H 1.325 -2.594 0.748", "H 1.773 -0.501 -1.393", "H 1.105 -2.359 -3.562", "H 1.014 -3.576 -1.480", "H -1.024 -3.007 -2.658", "H -1.083 2.602 -0.945", "H -0.751 2.240 2.402", "H 2.533 0.979 -0.834", "H 0.006 -0.282 -2.031", "H -1.193 1.749 3.822", "H -2.026 -1.203 2.094", "H -1.312 0.234 2.334", "H -3.285 2.515 -1.355", "H -2.602 1.403 -0.517", "H 0.942 -1.758 2.107", "H 3.356 -0.515 -0.863"], "intermediate 3": ["N -0.860 -1.302 -2.063", "Si -0.782 0.196 -0.875", "F -0.251 1.158 -2.150", "F -2.393 0.536 -1.233", "N -0.772 1.714 0.314", "Si 0.134 3.185 -0.224", "O 0.364 1.024 2.940", "O 0.697 -2.204 0.973", "P 1.654 -1.103 0.539", "O 2.309 -0.324 1.645", "O 0.865 -0.147 -0.435", "O 2.825 -1.706 -0.361", "O -1.403 -0.922 0.457", "O -2.156 -0.054 2.784", "O 1.763 -2.611 -2.647", "H -1.801 -0.539 1.308", "H 0.066 -1.709 -2.276", "H -1.745 1.981 0.509", "H 1.505 2.790 -0.587", "H 0.155 4.092 0.946", "H -0.605 3.809 -1.336", "H -0.386 1.446 1.242", "H 0.718 1.754 3.468", "H -1.441 -2.063 -1.700", "H 1.147 0.543 2.555", "H 2.224 -2.304 -3.445", "H -0.655 -1.569 0.760", "H -1.274 -1.026 -2.958", "H -1.292 0.364 3.014", "H -2.802 0.669 2.797", "H 2.491 -2.102 -1.214", "H 1.699 -3.574 -2.747"], "saddle 4": ["N -0.852 -1.271 -2.105", "Si -0.800 0.196 -0.875", "F -0.249 1.184 -2.132", "F -2.402 0.564 -1.266", "N -0.782 1.711 0.328", "Si 0.089 3.200 -0.215", "O 0.389 1.033 2.954", "O 0.620 -2.121 1.000", "P 1.655 -1.070 0.527", "O 2.337 -0.323 1.630", "O 0.890 -0.131 -0.460", "O 2.773 -1.796 -0.330", "O -1.368 -0.923 0.401", "O -2.146 -0.064 2.811", "O 1.750 -2.661 -2.623", "H -1.780 -0.551 1.229", "H 0.069 -1.702 -2.285", "H -1.756 1.959 0.540", "H 1.467 2.837 -0.585", "H 0.101 4.107 0.956", "H -0.669 3.815 -1.319", "H -0.379 1.441 1.247", "H 0.735 1.774 3.472", "H -1.471 -2.020 -1.780", "H 1.175 0.563 2.572", "H 2.247 -2.373 -3.405", "H -0.455 -1.625 0.770", "H -1.215 -0.967 -3.013", "H -1.278 0.351 3.021", "H -2.788 0.662 2.849", "H 2.434 -2.176 -1.193", "H 1.663 -3.624 -2.718"], "intermediate 4": ["N 1.165 -1.927 1.068", "Si -0.431 -1.201 0.225", "F -1.006 -2.781 0.015", "F -1.763 -0.573 -0.661", "N 0.506 -1.401 -1.492", "Si -0.160 -0.517 -2.917", "O -1.996 1.399 2.558", "O 0.290 0.381 0.312", "P 0.883 1.719 0.751", "O 2.351 1.846 0.544", "O 0.531 1.943 2.273", "O 0.119 2.828 -0.081", "O -1.204 -1.021 1.754", "O -2.406 2.051 -0.211", "O 3.149 -0.504 -0.627", "H 2.046 -1.597 0.648", "H 1.183 -2.951 1.051", "H 0.559 -2.403 -1.716", "H -1.415 -1.167 -3.336", "H -0.329 0.902 -2.567", "H 0.853 -0.652 -3.990", "H -0.862 2.634 -0.186", "H -2.364 1.789 1.741", "H 3.000 0.397 -0.251", "H 1.492 -1.102 -1.361", "H -0.460 1.802 2.472", "H -1.793 -1.756 1.973", "H -1.815 0.453 2.299", "H -3.043 2.438 -0.830", "H -2.294 1.113 -0.478", "H 1.186 -1.651 2.054", "H 4.027 -0.492 -1.033"], "saddle 5": ["N -1.195 -1.289 -2.157", "Si -1.148 0.206 -0.988", "F -0.072 0.866 -2.048", "F -2.570 0.812 -1.509", "N -0.801 1.704 0.159", "Si -0.120 3.226 -0.559", "O 0.666 1.204 2.600", "O 0.467 -2.538 0.988", "P 1.731 -1.566 0.817", "O 2.137 -0.965 2.130", "O 1.445 -0.623 -0.324", "O 2.903 -2.600 0.439", "O -1.452 -0.813 0.279", "O -1.745 -0.043 2.814", "O 1.604 -1.982 -2.657", "H -1.597 -0.463 1.205", "H -0.250 -1.674 -2.351", "H -1.685 1.927 0.638", "H 1.300 2.979 -0.861", "H -0.261 4.261 0.488", "H -0.916 3.576 -1.749", "H -0.172 1.435 0.948", "H 1.116 1.875 3.135", "H -1.776 -2.054 -1.799", "H 1.297 0.441 2.496", "H 1.684 -1.406 -1.855", "H -0.359 -2.056 0.714", "H -1.577 -1.026 -3.072", "H -0.911 0.475 2.927", "H -2.462 0.591 2.965", "H 2.783 -3.036 -0.422", "H 1.936 -1.445 -3.392"], "intermediate 5": ["N 2.392 -0.267 -2.578", "Si 1.523 -1.043 -1.053", "F 0.462 -1.735 -2.075", "F 2.897 -1.874 -0.765", "N 0.697 -1.986 0.398", "Si 1.602 -2.087 1.974", "O -0.691 1.846 -1.974", "O -1.792 -0.745 0.985", "P -1.412 0.402 1.887", "O -1.771 -0.091 3.372", "O 0.035 0.823 1.795", "O -2.376 1.645 1.703", "O -2.481 -0.213 -1.587", "O 1.269 0.442 -0.444", "O -1.699 3.441 -0.044", "H 2.721 -0.972 -3.247", "H 1.771 0.363 -3.098", "H -0.259 -1.586 0.562", "H 2.371 -3.346 1.916", "H 2.493 -0.919 2.072", "H 0.605 -2.120 3.060", "H -1.297 2.920 -0.794", "H 0.515 -2.945 0.075", "H 3.212 0.290 -2.311", "H -1.548 0.548 4.070", "H 0.798 0.590 0.440", "H -2.278 -0.413 -0.637", "H -3.408 0.068 -1.593", "H 0.083 1.476 -1.504", "H -1.363 1.122 -1.911", "H -0.990 4.019 0.278", "H -2.080 2.346 1.029"], "saddle 6": ["N -2.053 0.609 -1.893", "Si -1.034 1.392 -0.474", "F -2.332 2.145 0.162", "F -0.474 2.449 -1.596", "N 0.207 2.149 0.754", "Si -0.275 2.345 2.495", "O -0.832 -0.066 0.273", "O 1.010 -0.880 2.032", "P 2.486 -0.709 1.414", "O 3.469 -0.761 2.534", "O 2.714 -2.018 0.518", "O 2.472 0.521 0.526", "O 1.168 0.224 -1.887", "O 0.918 -2.535 -1.421", "O -1.707 -2.468 -0.580", "H 1.038 -0.746 -1.887", "H 0.485 3.072 0.397", "H 1.092 1.578 0.700", "H 0.973 2.382 3.282", "H -1.129 1.210 2.880", "H -1.001 3.628 2.576", "H -1.223 -0.903 -0.081", "H 0.292 -0.632 1.389", "H -2.785 -0.033 -1.568", "H -1.450 0.072 -2.528", "H 2.037 -2.185 -0.195", "H 1.740 0.359 -1.096", "H -2.517 1.322 -2.468", "H 1.128 -3.288 -1.993", "H -0.019 -2.652 -1.139", "H -2.006 -3.045 0.141", "H -2.393 -2.534 -1.265"], "intermediate 6": ["N -2.547 -0.428 -1.043", "Si -1.267 0.555 0.007", "F -1.394 1.812 -1.117", "F -2.517 1.192 0.932", "N 0.030 1.608 1.007", "Si 0.434 3.268 0.408", "O -1.043 -0.800 1.074", "O 1.200 -1.393 2.459", "P 2.386 -1.532 1.386", "O 3.691 -1.535 2.101", "O 2.173 -2.970 0.718", "O 2.170 -0.457 0.329", "O 0.081 -0.133 -0.992", "O 0.802 1.067 -3.201", "O -0.359 -3.205 -0.092", "H 0.334 0.344 -1.844", "H 0.904 1.059 1.066", "H -0.301 1.665 1.978", "H 1.413 3.824 1.370", "H -0.797 4.078 0.408", "H 1.049 3.133 -0.924", "H -1.750 -0.885 1.732", "H 0.336 -1.162 2.021", "H -2.099 -1.078 -1.696", "H -3.142 0.191 -1.603", "H 1.243 -3.115 0.370", "H 0.966 -0.356 -0.482", "H -3.173 -0.990 -0.458", "H 1.148 1.946 -2.976", "H 1.546 0.609 -3.625", "H -0.706 -2.381 0.327", "H -0.811 -3.931 0.363"], "saddle 7": ["N -2.441 -0.506 -1.065", "Si -1.246 0.557 0.017", "F -1.445 1.830 -1.087", "F -2.577 1.098 0.909", "N -0.094 1.717 1.097", "Si 0.369 3.329 0.415", "O -0.988 -0.781 1.113", "O 1.329 -1.277 2.308", "P 2.426 -1.679 1.223", "O 3.775 -1.689 1.842", "O 2.054 -3.157 0.758", "O 2.258 -0.733 0.022", "O 0.153 -0.012 -0.895", "O 0.830 1.166 -3.205", "O -0.482 -3.244 0.003", "H 0.366 0.449 -1.750", "H 0.762 1.195 1.325", "H -0.555 1.851 2.006", "H 1.315 3.930 1.382", "H -0.848 4.153 0.316", "H 1.038 3.108 -0.878", "H -1.666 -0.842 1.802", "H 0.429 -1.085 1.907", "H -1.947 -1.249 -1.569", "H -2.928 0.057 -1.770", "H 1.103 -3.256 0.443", "H 1.178 -0.399 -0.415", "H -3.165 -0.964 -0.504", "H 1.178 2.050 -3.005", "H 1.573 0.698 -3.618", "H -0.767 -2.389 0.407", "H -0.989 -3.928 0.466"], "intermediate 7": ["N -0.845 0.525 -2.596", "Si 0.038 1.112 -0.972", "F -1.344 2.043 -0.628", "F 0.693 2.423 -1.839", "N 0.874 1.840 0.656", "Si -0.192 2.608 1.896", "O -0.596 -0.248 -0.088", "O 0.687 -1.394 1.828", "P 1.951 -2.202 1.342", "O 2.783 -2.670 2.471", "O 1.426 -3.425 0.491", "O 2.755 -1.258 0.374", "O 1.459 0.152 -1.314", "O -3.194 -0.165 0.757", "O -0.368 -2.697 -1.257", "H 2.114 0.618 -1.852", "H 1.584 2.517 0.352", "H 1.417 1.084 1.092", "H -0.651 3.903 1.364", "H 0.644 2.820 3.100", "H -1.297 1.685 2.206", "H -1.535 -0.166 0.208", "H 0.151 -0.935 1.086", "H -0.840 1.249 -3.320", "H -1.825 0.276 -2.434", "H 0.728 -3.196 -0.213", "H 2.215 -0.714 -0.315", "H -0.392 -0.301 -2.998", "H -3.438 -1.005 1.177", "H -3.261 0.490 1.470", "H -0.539 -1.791 -0.891", "H -1.203 -3.179 -1.154"], "saddle 8": ["N 0.223 1.409 1.598", "Si -0.833 0.500 0.279", "F -1.978 1.628 0.660", "F -1.659 0.206 -1.142", "N 0.312 3.379 -0.818", "Si -1.123 4.323 -1.066", "O -1.207 -0.878 1.157", "O 0.734 -2.619 1.870", "P 2.138 -2.623 1.142", "O 3.152 -3.307 1.966", "O 1.960 -3.340 -0.247", "O 2.520 -1.120 0.857", "O 0.634 0.122 -0.460", "O 0.373 -2.196 -1.964", "O -1.902 -2.941 -0.702", "H 0.538 -0.490 -1.224", "H 0.637 2.825 -1.612", "H 1.117 3.867 -0.420", "H -0.927 5.538 -1.908", "H -1.625 4.779 0.253", "H -2.126 3.463 -1.735", "H -1.867 -0.816 1.865", "H 0.029 -1.982 1.565", "H 1.054 0.894 1.905", "H -0.313 1.657 2.435", "H 1.364 -2.893 -0.937", "H 1.840 -0.594 0.325", "H 0.543 2.289 1.170", "H 0.453 -2.453 -2.895", "H -0.511 -2.525 -1.649", "H -1.772 -2.295 0.024", "H -1.777 -3.809 -0.289"], "the products' complex": ["N -1.071 -1.916 -2.930", "Si -1.715 -0.355 -1.964", "F -2.315 1.084 -1.232", "F -2.334 0.147 -3.395", "N 2.948 0.677 -0.004", "Si 3.753 0.536 1.640", "O -2.598 -1.366 -1.016", "O 0.548 1.937 0.172", "P -0.151 1.927 1.521", "O 0.101 3.041 2.476", "O 0.202 0.560 2.269", "O -1.737 1.852 1.233", "O 0.615 -1.513 0.657", "O -3.352 -0.506 1.485", "O -0.139 -0.013 -1.594", "H 2.001 1.166 0.056", "H -0.439 -1.667 -3.697", "H 3.514 1.221 -0.669", "H 3.515 1.833 2.297", "H 3.100 -0.593 2.321", "H 5.180 0.288 1.366", "H -0.024 -2.230 0.787", "H -2.942 -1.010 -0.160", "H -1.836 -2.460 -3.343", "H 0.393 -1.126 -0.219", "H 0.307 -0.239 1.671", "H -2.775 0.265 1.653", "H -0.554 -2.556 -2.318", "H -3.067 -1.176 2.126", "H 2.781 -0.238 -0.446", "H -1.956 1.643 0.292", "H 0.045 0.786 -1.036"], "saddle 9": ["N -0.178 -0.578 -1.245", "Si -1.432 -1.807 -0.986", "F -0.703 -3.158 -1.422", "F -2.563 -1.499 -2.060", "N -2.033 -1.902 0.563", "Si -3.463 -1.216 1.312", "O -2.108 1.230 -0.301", "O 1.341 -0.527 1.006", "P 0.856 0.431 2.073", "O 0.143 1.684 1.372", "O 2.218 1.034 2.698", "O -0.055 -0.076 3.136", "O 3.111 0.351 -0.850", "O 1.513 2.589 -0.690", "O 1.931 -0.766 -3.077", "H 4.042 0.354 -0.583", "H 0.445 -0.532 -0.382", "H -1.432 -2.421 1.212", "H -4.096 -2.286 2.121", "H -4.383 -0.787 0.238", "H -3.138 -0.087 2.209", "H -2.687 1.996 -0.421", "H -1.484 1.482 0.410", "H -0.620 0.353 -1.324", "H 0.673 2.071 0.604", "H 2.069 1.634 3.449", "H 2.601 -0.030 -0.090", "H 0.469 -0.728 -2.060", "H 2.196 1.886 -0.815", "H 2.010 3.399 -0.496", "H 2.511 -0.424 -2.355", "H 2.244 -1.668 -3.249"], "intermediate 8": ["N 1.962 -0.655 -0.723", "Si 1.392 1.081 -0.336", "F 0.798 0.463 1.137", "F 1.888 1.556 -1.868", "N 2.389 2.196 0.475", "Si 2.586 2.420 2.188", "O -0.137 -2.114 1.895", "O -0.639 -2.280 -0.666", "P -1.952 -1.482 -1.086", "O -2.078 -0.240 -0.214", "O -3.193 -2.391 -0.636", "O -1.913 -1.281 -2.566", "O -2.470 -0.767 2.460", "O -0.243 1.314 -0.828", "O -0.942 1.159 -3.244", "H -2.444 -0.520 1.504", "H 2.542 -0.711 -1.568", "H 2.953 2.802 -0.120", "H 3.088 1.197 2.862", "H 3.589 3.501 2.360", "H 1.327 2.830 2.856", "H 0.416 -1.315 1.828", "H -0.994 -1.761 2.241", "H 1.154 -1.289 -0.867", "H -0.472 -2.298 0.337", "H -3.299 -3.206 -1.155", "H -3.296 -1.261 2.571", "H 2.501 -1.068 0.048", "H -1.025 0.705 -0.441", "H -0.462 1.390 -1.846", "H -1.361 0.266 -3.115", "H -1.665 1.759 -3.484"], "saddle 10": ["N 1.977 -0.654 -0.721", "Si 1.387 1.076 -0.330", "F 0.813 0.446 1.149", "F 1.886 1.556 -1.864", "N 2.379 2.197 0.480", "Si 2.582 2.417 2.192", "O -0.138 -2.113 1.876", "O -0.641 -2.297 -0.675", "P -1.944 -1.491 -1.097", "O -2.047 -0.233 -0.232", "O -3.197 -2.362 -0.616", "O -1.917 -1.297 -2.576", "O -2.460 -0.749 2.459", "O -0.245 1.293 -0.809", "O -0.952 1.169 -3.267", "H -2.437 -0.496 1.507", "H 2.570 -0.699 -1.557", "H 2.935 2.810 -0.115", "H 3.097 1.197 2.861", "H 3.575 3.507 2.364", "H 1.322 2.815 2.868", "H 0.409 -1.309 1.804", "H -0.994 -1.764 2.226", "H 1.178 -1.293 -0.881", "H -0.468 -2.305 0.330", "H -3.320 -3.191 -1.108", "H -3.292 -1.233 2.571", "H 2.509 -1.068 0.056", "H -1.070 0.630 -0.442", "H -0.449 1.397 -1.809", "H -1.368 0.278 -3.135", "H -1.679 1.763 -3.508"], "intermediate 9": ["N 1.367 0.201 -1.647", "Si 1.700 -1.097 -0.358", "F 0.544 -2.086 -1.197", "F 2.765 0.001 0.384", "N 2.955 -2.229 -0.625", "Si 4.619 -2.096 -0.161", "O -5.236 2.507 1.035", "O -0.772 1.842 -1.003", "P -1.854 1.742 0.014", "O -3.095 2.582 -0.452", "O -1.504 2.318 1.428", "O -2.320 0.267 0.296", "O 0.428 1.116 2.624", "O -2.072 -1.475 -1.591", "O 0.700 -1.009 0.979", "H 2.161 0.838 -1.772", "H 1.144 -0.199 -2.565", "H 2.694 -3.088 -1.107", "H 5.306 -0.948 -0.805", "H 5.290 -3.346 -0.602", "H 4.802 -1.964 1.307", "H -5.469 1.595 1.273", "H -5.096 2.956 1.885", "H 0.546 0.802 -1.379", "H -3.913 2.542 0.144", "H -0.742 1.844 1.927", "H 0.172 0.785 3.499", "H 0.578 0.308 2.067", "H -2.191 -1.095 -2.476", "H -1.128 -1.741 -1.546", "H -0.141 -1.483 0.907", "H -2.238 -0.389 -0.480"], "saddle 11": ["N 2.165 -1.643 -2.523", "Si 0.783 -0.986 -1.439", "F -0.261 -1.302 -2.723", "F 1.958 -0.844 -0.215", "N -0.131 -2.110 -0.388", "Si 0.700 -3.131 0.823", "O -2.130 1.693 -1.621", "O -1.846 -0.809 0.891", "P -1.623 0.429 1.761", "O -2.283 0.012 3.153", "O -0.089 0.569 2.102", "O -2.205 1.698 1.222", "O 1.226 2.224 0.550", "O 0.475 0.625 -1.506", "O -0.766 3.985 0.822", "H 2.306 -2.654 -2.385", "H 1.976 -1.518 -3.525", "H -0.986 -1.390 0.290", "H 1.930 -3.719 0.248", "H 1.002 -2.326 2.020", "H -0.258 -4.208 1.161", "H -2.267 1.732 -0.653", "H -0.784 -2.671 -0.947", "H 3.071 -1.204 -2.315", "H -2.352 0.737 3.798", "H 0.447 1.197 1.521", "H 2.111 2.517 0.814", "H 0.623 3.015 0.594", "H -1.232 1.307 -1.696", "H 0.877 1.194 -0.806", "H -1.083 4.374 -0.007", "H -1.356 3.207 0.982"]}, "run_times": ["search by a learned potential (OrbMol-v2) plus a model of solvation (32 atoms): 662 s on 32 vCPUs (Intel Xeon).", "convergence of saddles, with the descents to their ends, by B3LYP-D4 in C-PCM water, in PySCF, 15 runs (32 atoms): 459 to 2,074 s each on 16 vCPUs (AMD EPYC, Intel Xeon).", "relaxation of the lowest candidates by B3LYP-D4 in C-PCM water, in PySCF, 13 runs (32 atoms): 190 to 1,007 s each on 16 vCPUs (AMD EPYC, Intel Xeon).", "vibrations by B3LYP-D4 in C-PCM water, in PySCF, 23 runs (32 atoms): 771 to 1,357 s each on 32 vCPUs (AMD EPYC, Intel Xeon).", "def2-TZVPD single points in PySCF, in four functionals in SMD water, and in ωB97M-V also in C-PCM and a vacuum, 27 runs (32 atoms): 811 to 1,281 s each on 8 vCPUs (AMD EPYC, Intel Xeon).", "search by a learned potential (OrbMol-v2) plus a model of solvation, 3 runs (12 to 20 atoms): 94 to 636 s each on 16 vCPUs (AMD EPYC, Intel Xeon).", "relaxation of the lowest candidates by B3LYP-D4 in C-PCM water, in PySCF, 4 runs (3 to 12 atoms): 17 to 123 s each on 4 vCPUs (AMD EPYC).", "vibrations by B3LYP-D4 in C-PCM water, in PySCF, 4 runs (3 to 12 atoms): 7 to 238 s each on 4 vCPUs (AMD EPYC).", "relaxation of the lowest candidates by B3LYP-D4 in C-PCM water, in PySCF, 2 runs (20 atoms): 146 to 182 s each on 8 vCPUs (AMD EPYC).", "vibrations by B3LYP-D4 in C-PCM water, in PySCF, 2 runs (20 atoms): 343 to 352 s each on 16 vCPUs (AMD EPYC, Intel Xeon).", "def2-TZVPD single points in PySCF, in four functionals in SMD water, and in ωB97M-V also in C-PCM and a vacuum, 6 runs (3 to 20 atoms): 18 to 464 s each on 4 vCPUs (AMD EPYC, Intel Xeon).", "search by a learned potential (OrbMol-v2) plus a model of solvation, 3 runs (3 to 8 atoms): 10 to 170 s each on 4 vCPUs (AMD EPYC)."]}